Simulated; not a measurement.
{"formula": "GaPO3Se", "space_group": "P1", "property": "band gap", "method": {"name": "HSE06, without phonons or spin–orbit coupling, but for the values that name the coupling", "program": "dft", "known_error": "In our tests on crystals other than halides to which it gave 4 to 6 eV, HSE06 missed 14 measured band gaps by 0.4 eV on average, nearly always too narrow, and 28 edges of absorption by as much, either way."}, "notes": ["Coordinates of k are in the reciprocal axes of the conventional cell."], "values": {"band_gap_eV": 4.29, "gap_type": "indirect", "valence_top_at": "zone-boundary point k = (0.5, 0, −0.5)", "conduction_bottom_at": "Γ", "least_direct_gap_eV": 4.36, "least_direct_gap_at": "Γ", "band_gap_with_spin_orbit_eV": 4.29}, "structure": {"cell": {"a": 4.867, "b": 5.015, "c": 5.562, "alpha": 112.66, "beta": 92.83, "gamma": 117.77}, "sites": [["Ga", "1a", 0, 0, 0], ["P", "1a", 0.7417, 0.4893, 0.2334], ["O", "1a", 0.4077, 0.2662, 0.2543], ["O", "1a", 0.7333, 0.7458, 0.1519], ["O", "1a", 0.8538, 0.2857, 0.0233], ["Se", "1a", 0.1256, 0.7389, 0.6113]], "relaxed_in": "r²SCAN", "starting_structure": "a calculated one from the Open Quantum Materials Database"}, "ground_state": {"method": "r²SCAN", "program": "dft", "energy_above_hull_meV_per_atom": 87, "band_gap_eV": 3.5, "magnetic_order": "none"}, "notes_on_the_results": {"notes": ["Spin–orbit coupling doesn't change the gap in r²SCAN on this structure, and so is taken not to change HSE06's."]}, "run_times": {"this_property": ["HSE06 single point with band energies (6 atoms, 60 k-points, bands at 6 k-points): 12 s on 16 vCPUs (AMD EPYC).", "r²SCAN+SOC single point with band energies (6 atoms, 80 k-points, with a search for the band edges over many further k-points): 18 s on 16 vCPUs (AMD EPYC).", "Together these used 8.0 vCPU-minutes.", "Of these, the runs added for a study of the band edges with spin–orbit coupling (methods run: r²SCAN+SOC) used 4.8 vCPU-minutes.", "A calculation may also rest on runs that weren't added for it."]}}